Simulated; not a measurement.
{"material": "Nb(110) on KBr(001) (rock salt structure)", "family": "metal films on oxides and halides", "design": {"metal": "Nb(110)", "substrate": "KBr(001)"}, "interface": "Nb(110) on KBr(001) (rock salt structure)", "metal_structure": "bcc", "model": "A clean film on a clean face, at 0 K. It is strained to a common cell with at least six of its atoms to a layer, and never to a smaller one or a multiple of that, even where the two lattices match, so it usually meets the face at many different sites. The work of adhesion is the work to part them, or twice the metal's surface energy if that is less. The contact angle follows from it by the Young–Dupré equation.", "method": "r²SCAN+rVV10 with PAW at 450 eV, in the DFT code. The learned potential PET-MAD searched for the face's reconstruction and the film's placing, and DFT relaxed the lowest that it found, with the ceramic's lower half held and the film's outer layers rigid. There is no dipole correction. Each material's crystal and surface energy, and an insulator's band edges, were calculated once beforehand, and aren't among this design's timed runs.", "check_against_measurements": {"summary": "The work of adhesion was compared with published wetting, mostly read at second hand (Harding 1970, Ogino 1973, Li 1992, Gladkikh 2015, and others). Nearly all is of liquid drops, whose works were divided by 0.78, the median ratio of the liquids' measured tensions to the calculated surface energies. On 46 pairs, changes were 0.73 J/m² off, against 0.84 for predicting none, but changes of substrate alone were no better than predicting none, and Fe, Co and Ni on silica came out about 1 J/m² too low. So the least change is supported only for a change of metal. A single contact angle, fitted to all pairs, does better, at 0.60. Pairs that reacted in the laboratory were left out, though some are allowed here, such as Ti on MgO. The angle was not scored, and the height and the barrier are unchecked. Three pairs that were found later, on Y₂O₃ and BaTiO₃, were missed by 0.4 to 0.6 J/m², and leave those figures nearly as they are. Only 16 of the listed crystals were compared, so the rest are unchecked, as are films of Sb, Bi and compounds.", "properties": {"work of adhesion": {"bar": "missed, with an error in a change of 0.73 J/m² where at most 0.45 was allowed, and 73% of signs right where 80% were needed", "least_change_taken_as_resolved": "0.8 J/m²"}}, "failed": {"a work of adhesion's change between two substrates": "an error in a change of 0.68 J/m², against a bar of 0.45 and 0.60 for predicting no change"}}, "work_of_adhesion_J_per_m2": 0.46, "work_to_part_J_per_m2": 0.46, "work_to_part_before_sides_relax_J_per_m2": 0.63, "work_to_part_by_PET_MAD_J_per_m2": 0.09, "given_back_as_sides_relax_J_per_m2": {"film": 0.09, "ceramic": 0.08}, "contact_angle_degrees": 145, "metal_surface_energy_J_per_m2": 2.48, "ceramic_surface_energy_mean_of_both_faces_J_per_m2": 0.19, "first_layer_above_highest_ceramic_atom_angstrom": 2.3, "first_layer_to_nearest_ceramic_atom": {"Nb–Br": {"least_angstrom": 2.88, "mean_angstrom": 3.65, "film_atoms": 14, "film_atoms_near_the_least": 7, "near_means_within_angstrom": 0.35}, "Nb–K": {"least_angstrom": 3.49, "mean_angstrom": 3.92, "film_atoms": 14, "film_atoms_near_the_least": 6, "near_means_within_angstrom": 0.35}}, "in_the_top_angstrom_of_a_cell_of_the_bare_face": "1 Br and 1 K", "area_angstrom2": 106.8, "film_principal_strains": [0.0018, -0.0083], "angle_as_laid_between_film_shortest_in_plane_bond_and_face_shortest_repeat_degrees": 35.5, "k_mesh": [6, 1, 1], "electron_barrier_with_HSE06_edges_eV": 1.28, "ceramic_HSE06_gap_on_its_mesh_eV": 5.69, "barrier_range_over_the_middle_atoms_eV": 0.7, "barrier_definition": "The bulk's HSE06 conduction edge, lined up on the electrostatic potential at the slab's middle atoms, less the slab's r²SCAN+rVV10 Fermi level. The range is the span of those atoms' line-ups. That span is between single sites of a thin, relaxed slab, and isn't the mean's error. In 173 test designs the innermost atoms alone moved the mean by at most about 0.25 eV.", "bulk_HSE06_and_r2SCAN_edges_seconds_on_16_CPUs": 6, "crystals": ["KBr is indexed in Fm-3m, with a = 6.537 Å, as DFT relaxed it. It started from the Crystallography Open Database's entry 9008650, which PET-MAD relaxed first."], "structure_relaxed_by_PET_MAD": {"cell_angstrom": [[4.622, 0.0, 0.0], [0.0, 23.11, 0.0], [0.0, 0.0, 27.937]], "elements": ["Br", "Br", "Br", "Br", "Br", "K", "K", "K", "K", "K", "Br", "Br", "Br", "Br", "Br", "K", "K", "K", "K", "K", "Br", "Br", "Br", "Br", "Br", "K", "K", "K", "K", "K", "Nb", "Nb", "Nb", "Nb", "Nb", "Nb", "Nb", "Nb", "Nb", "Nb", "Nb", "Nb", "Nb", "Nb", "Nb", "Nb", "Nb", "Nb", "Nb", "Nb", "Nb", "Nb", "Nb", "Nb", "Nb", "Nb", "Nb", "Nb", "Nb", "Nb", "Nb", "Nb", "Nb", "Nb", "Nb", "Nb", "Nb", "Nb", "Nb", "Nb", "Nb", "Nb", "Nb", "Nb", "Nb", "Nb", "Nb", "Nb", "Nb", "Nb", "Nb", "Nb", "Nb", "Nb", "Nb", "Nb"], "positions_angstrom": [[2.312, 2.307, 5.5], [2.312, 6.929, 5.5], [2.312, 11.551, 5.5], [2.312, 16.173, 5.5], [2.312, 20.795, 5.5], [0.002, 23.105, 5.517], [0.002, 4.617, 5.517], [0.002, 9.239, 5.517], [0.002, 13.861, 5.517], [0.002, 18.483, 5.517], [0.0, 0.0, 8.8], [0.0, 4.622, 8.8], [0.0, 9.244, 8.8], [0.0, 13.866, 8.8], [0.0, 18.488, 8.8], [2.311, 2.311, 8.8], [2.311, 6.933, 8.8], [2.311, 11.555, 8.8], [2.311, 16.177, 8.8], [2.311, 20.799, 8.8], [2.422, 2.468, 12.248], [2.426, 6.882, 12.064], [2.496, 11.588, 13.088], [2.428, 16.264, 12.074], [2.425, 20.688, 12.231], [0.092, 0.02, 12.064], [0.106, 4.658, 12.012], [0.118, 9.084, 12.113], [0.123, 14.055, 12.11], [0.117, 18.479, 12.011], [2.44, 16.533, 15.136], [4.755, 18.225, 15.529], [2.442, 19.929, 15.162], [4.756, 21.515, 15.513], [2.449, 23.158, 15.563], [4.752, 24.807, 15.512], [2.441, 26.395, 15.169], [4.753, 28.098, 15.529], [2.438, 29.783, 15.135], [4.756, 31.388, 15.568], [2.435, 33.03, 15.399], [4.748, 34.716, 15.322], [2.44, 36.398, 15.402], [4.757, 14.937, 15.56], [2.445, 14.94, 17.721], [4.756, 16.579, 17.708], [2.446, 18.218, 17.656], [4.755, 19.869, 17.694], [2.446, 21.5, 17.726], [4.757, 23.169, 17.782], [2.445, 24.835, 17.726], [4.754, 26.466, 17.696], [2.444, 28.118, 17.658], [4.754, 29.756, 17.71], [2.444, 31.396, 17.722], [4.753, 33.09, 17.704], [2.441, 34.724, 17.676], [4.755, 36.36, 17.705], [2.445, 16.568, 20.107], [4.756, 18.219, 20.107], [2.445, 19.87, 20.107], [4.756, 21.52, 20.107], [2.445, 23.171, 20.107], [4.756, 24.822, 20.107], [2.445, 26.473, 20.107], [4.756, 28.123, 20.107], [2.445, 29.774, 20.107], [4.756, 31.425, 20.107], [2.445, 33.076, 20.107], [4.756, 34.726, 20.107], [2.445, 36.377, 20.107], [4.756, 14.917, 20.107], [2.445, 14.917, 22.437], [4.756, 16.568, 22.437], [2.445, 18.219, 22.437], [4.756, 19.87, 22.437], [2.445, 21.52, 22.437], [4.756, 23.171, 22.437], [2.445, 24.822, 22.437], [4.756, 26.473, 22.437], [2.445, 28.123, 22.437], [4.756, 29.774, 22.437], [2.445, 31.425, 22.437], [4.756, 33.076, 22.437], [2.445, 34.726, 22.437], [4.756, 36.377, 22.437]]}, "structure_relaxed_by_DFT": {"cell_angstrom": [[4.622, 0.0, 0.0], [0.0, 23.11, 0.0], [0.0, 0.0, 27.937]], "elements": ["Br", "Br", "Br", "Br", "Br", "K", "K", "K", "K", "K", "Br", "Br", "Br", "Br", "Br", "K", "K", "K", "K", "K", "Br", "Br", "Br", "Br", "Br", "K", "K", "K", "K", "K", "Nb", "Nb", "Nb", "Nb", "Nb", "Nb", "Nb", "Nb", "Nb", "Nb", "Nb", "Nb", "Nb", "Nb", "Nb", "Nb", "Nb", "Nb", "Nb", "Nb", "Nb", "Nb", "Nb", "Nb", "Nb", "Nb", "Nb", "Nb", "Nb", "Nb", "Nb", "Nb", "Nb", "Nb", "Nb", "Nb", "Nb", "Nb", "Nb", "Nb", "Nb", "Nb", "Nb", "Nb", "Nb", "Nb", "Nb", "Nb", "Nb", "Nb", "Nb", "Nb", "Nb", "Nb", "Nb", "Nb"], "positions_angstrom": [[2.312, 2.307, 5.5], [2.312, 6.929, 5.5], [2.312, 11.551, 5.5], [2.312, 16.173, 5.5], [2.312, 20.795, 5.5], [0.002, 23.105, 5.517], [0.002, 4.617, 5.517], [0.002, 9.239, 5.517], [0.002, 13.861, 5.517], [0.002, 18.483, 5.517], [0.0, 0.0, 8.8], [0.0, 4.622, 8.8], [0.0, 9.244, 8.8], [0.0, 13.866, 8.8], [0.0, 18.488, 8.8], [2.311, 2.311, 8.8], [2.311, 6.933, 8.8], [2.311, 11.555, 8.8], [2.311, 16.177, 8.8], [2.311, 20.799, 8.8], [2.364, 2.389, 12.286], [2.381, 6.881, 12.078], [2.402, 11.6, 13.092], [2.38, 16.283, 12.073], [2.366, 20.762, 12.277], [0.052, 0.019, 12.047], [0.063, 4.63, 12.043], [0.07, 9.074, 12.116], [0.07, 14.093, 12.111], [0.064, 18.526, 12.043], [2.432, 16.547, 15.192], [4.735, 18.222, 15.515], [2.437, 19.858, 15.247], [4.759, 21.498, 15.436], [2.466, 23.161, 15.561], [4.759, 24.829, 15.43], [2.438, 26.47, 15.259], [4.736, 28.103, 15.514], [2.433, 29.777, 15.187], [4.748, 31.421, 15.522], [2.444, 32.999, 15.407], [4.755, 34.716, 15.311], [2.444, 36.432, 15.41], [4.748, 14.903, 15.52], [2.441, 14.961, 17.689], [4.749, 16.558, 17.703], [2.436, 18.194, 17.64], [4.751, 19.888, 17.679], [2.447, 21.48, 17.663], [4.76, 23.166, 17.697], [2.447, 24.849, 17.663], [4.751, 26.442, 17.679], [2.437, 28.138, 17.642], [4.75, 29.771, 17.703], [2.441, 31.369, 17.689], [4.753, 33.099, 17.664], [2.443, 34.72, 17.625], [4.753, 36.341, 17.664], [2.442, 16.564, 20.025], [4.753, 18.215, 20.025], [2.442, 19.865, 20.025], [4.753, 21.516, 20.025], [2.442, 23.167, 20.025], [4.753, 24.818, 20.025], [2.442, 26.468, 20.025], [4.753, 28.119, 20.025], [2.442, 29.77, 20.025], [4.753, 31.42, 20.025], [2.442, 33.071, 20.025], [4.753, 34.722, 20.025], [2.442, 36.373, 20.025], [4.753, 14.913, 20.025], [2.442, 14.913, 22.355], [4.753, 16.564, 22.355], [2.442, 18.215, 22.355], [4.753, 19.865, 22.355], [2.442, 21.516, 22.355], [4.753, 23.167, 22.355], [2.442, 24.818, 22.355], [4.753, 26.468, 22.355], [2.442, 28.119, 22.355], [4.753, 29.77, 22.355], [2.442, 31.42, 22.355], [4.753, 33.071, 22.355], [2.442, 34.722, 22.355], [4.753, 36.373, 22.355]]}, "notes_on_the_results": {"warnings": ["The ceramic's top, from which the height is taken, is at its highest Br, and 1.01 Å above the bare face's. Of the atoms in its outer 1 Å, 3 of 5 Br have risen by 0.19 to 1.01 Å. The rest have kept their heights within 0.1 Å.", "The ceramic itself would cleave for less than the work of adhesion, at 0.37 J/m²."]}, "run_times": ["search of a film's placings with PET-MAD (86 atoms): 58 s on 16 vCPUs (AMD EPYC).", "r²SCAN+rVV10 relaxation of a slab, 5 runs (30 to 86 atoms): 17 to 267 s each on 16 vCPUs (AMD EPYC, Intel Xeon).", "r²SCAN+rVV10 levels of a slab (86 atoms): 47 s on 16 vCPUs (AMD EPYC)."]}